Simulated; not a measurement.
{"layers_of": "TiCp", "formula": "TiC5H5", "series": "Only the coverage changes.", "abbreviations": {"Cp": "cyclopentadienyl, C5H5"}, "face": "C54-TiSi₂(111)", "about": "Part of a network of reactions for the thermal atomic layer deposition of TiSi2 on itself. The slab was cut from the crystal at rev-vdW-DF2's lattice (a = 4.805, b = 8.267, c = 8.541 Å), and is 6.9 Å thick, with its lowest 42% of atoms held and Si outermost. In rev-vdW-DF2 it had the lowest surface energy of 26 endings of 9 low-index faces that aren't polar, each in its smallest cell, at chemical potentials midway between those of the film's equilibria with its two neighbouring solids. In rev-vdW-DF2's tests of this slab with Cl, CO and an adatom, a finer k-mesh than the energies' moved an energy of adsorption by up to 0.01 eV (1.1%), a wider cell (where the site was the same) by 0.006 eV (0.5%), and more held layers by 0.04 eV (3.5%), where the percentages are of those energies' mean size. The film is taken to be this form of the crystal, though it may grow in another, or be amorphous.", "method": "Plane-wave PAW DFT in our DFT code. rev-vdW-DF2 made the structures and vibrations, from starts that learned potentials proposed, and r²SCAN+rVV10, optB88-vdW and RPBE are single points on those structures. optB88-vdW is close kin to rev-vdW-DF2, so their agreement shows little. RPBE has no dispersion, so it binds large fragments too weakly, to the slab and to each other. A star marks what is adsorbed. Energies are electronic, with no zero-point energy unless they say so. PET-MAD ran with D3 dispersion. The slab is Ti24Si48, with its lowest 30 atoms held, in a cell of 1.36 nm² by 25 Å, with a dipole correction. Its k-mesh is 2×2 shifted for structures and 3×3 for energies, which are extrapolated from a Gaussian smearing of 0.2 eV. Each energy had a search for lower electronic states. rev-vdW-DF2's also tested for a magnet, and the other methods have spin only where it found one. Each layer is the lowest that was found with every copy whole and touching the slab, and with no atom of the slab over about 1.8 Å from its site. It has to repeat with the cell, so an order that doesn't fit is missed. Copies may not come within bonding distance, of about 1.25 single bonds, except by metal, Si or B atoms, or as bare P. Nothing here tests a layer against breaking up, or against a compound of the film. The cell holds only a few copies, and some counts can't pack evenly in it. So where the binding jumps, and by how much, depends on the cell as well as on the ligand. ", "known_errors": ["Against 9 binding energies of H, O and small molecules on Ru, Rh and Ir, derived from measurements, the mean absolute error was 0.33 eV (29% of the mean size) in rev-vdW-DF2, 0.49 (43%) in r²SCAN+rVV10, 0.33 (29%) in optB88-vdW and 0.29 (25%) in RPBE. In rev-vdW-DF2, all of them were too strong. RPBE's error is mostly that of NH₃ and two alkanes, which it binds too weakly or not at all. In rev-vdW-DF2, 7 differences between them of over 0.2 eV (0.61 on average) were 25% off, and 100% had the right sign. So rev-vdW-DF2 missed our pass mark (0.2 eV and 25%, with differences under 50% off and 85% right in sign). Trends between faces are barely tested. No measured case had a halogen, a precursor or a large ligand, or was on Mo or a compound.", "Against the 7 densest layers seen in vacuum on Ru and Rh, the mean absolute error was 0.10 of a layer (17% of the mean size) in rev-vdW-DF2, 0.14 (23%) in r²SCAN+rVV10, 0.10 (17%) in optB88-vdW and 0.08 (14%) in RPBE. Ours end where one more molecule binds by under 30 kT, partly at assumed temperatures, and Cl's and Br's were 56% and 31% too dense in rev-vdW-DF2, though slow sticking may limit the measured ones. Against 2 measured falls of binding with coverage on Ru, the mean absolute error was 0.18 eV (41% of the mean size) in rev-vdW-DF2, 0.15 (34%) in r²SCAN+rVV10, 0.18 (40%) in optB88-vdW and 0.07 (16%) in RPBE. So rev-vdW-DF2 met our pass mark (20% in the layers, and 0.2 eV and 50% in the falls). No measured case was of a large ligand, or on Mo or a compound.", "For 42 random fragments and faces, a search twice as long from another seed differed by 0.010 eV a copy on average over 216 counts (4% of their mean change with coverage), and 0.24 at worst, where no atom of the slab had moved by over 0.8 Å. Where one had, it was 0.037 eV a copy on average over 69 counts (11% of their mean change with coverage), and 0.23 at worst.", "In 54 random cases with no spin in the narrower cells, VASP's r²SCAN+rVV10 gave the changes in a copy's mean energy with coverage within 0.011 eV of this program's on average (2.4% of their mean size), and 0.05 eV at worst."], "search": "At each count the learned potential PET-MAD began 64 to 96 relaxations, of ordered and random arrangements and of changes to the lowest. Another learned potential also ranked the lowest, with short anneals. DFT relaxed up to 4 of each count, and a lower one may exist.", "reaction": "Ti(solid) + 5 CH4(g) → Ti(Cp)* + 7.5 H2(g)", "how_to_read": "A further copy's energy is the mean for those added since the row before. Structures have z from the clean slab's highest atom, and leave out H. Distances between copies leave out H.", "clean_face_in_rev-vdW-DF2": {"sides_Å": [[11.89, 0.0], [-3.26, 11.46]], "repeats_of_its_smallest_cell": 6, "work_function_eV": 4.68, "highest_atoms_Å": "Si 5.89 2.70 -2.36; Si -0.05 2.70 -2.36; Si 8.77 6.52 -2.36; Si 2.82 6.52 -2.36; Si 5.70 10.34 -2.36; Si -0.24 10.34 -2.36; Ti 1.99 1.18 -1.77; Ti 7.94 1.18 -1.77; Ti 4.87 5.00 -1.77; Ti -1.08 5.00 -1.77; Ti 1.80 8.82 -1.77; Ti 7.74 8.82 -1.77; Ti 4.92 0.45 -1.00; Ti 10.87 0.45 -1.00; Ti 7.80 4.27 -1.00; Ti 1.86 4.27 -1.00; Ti 4.73 8.09 -1.00; Ti -1.21 8.09 -1.00; Si 3.81 2.75 -0.64; Si 9.75 2.75 -0.64; Si 6.68 6.57 -0.64; Si 0.74 6.57 -0.64; Si 3.61 10.39 -0.64; Si -2.33 10.39 -0.64; Si 6.14 2.61 0.00; Si 0.20 2.61 0.00; Si 9.02 6.43 0.00; Si 3.07 6.43 0.00; Si 5.95 10.25 0.00; Si 0.01 10.25 0.00"}, "layers": [{"copies": 1, "per_nm²": 0.7, "each_further_copy_eV": {"rev-vdW-DF2": 3.11, "r²SCAN+rVV10": 3.68, "optB88-vdW": 3.07, "RPBE": 4.35, "range": "1.28 eV, 36% of their mean size (0.61 eV without RPBE)", "signs": "agree"}, "in_rev-vdW-DF2": {"copies_by_their_bonds": {"Ti to 4 Si and 1 Ti": 1}, "bonds_to_the_slab_Å": {"Ti–Si": "2.59 to 2.79", "Ti–Ti": "2.79"}, "mean_bader_charge_e": 0.81, "work_function_eV": 4.33, "largest_move_of_a_slab_atom_Å": 0.18, "structure_Å": "Ti 7.83 8.77 0.85; C 8.26 7.63 2.88; C 6.92 8.10 2.92; C 6.95 9.52 2.90; C 8.31 9.93 2.84; C 9.12 8.76 2.83"}}, {"copies": 2, "per_nm²": 1.5, "each_further_copy_eV": {"rev-vdW-DF2": 3.09, "r²SCAN+rVV10": 3.69, "optB88-vdW": 3.02, "RPBE": 4.53, "range": "1.51 eV, 42% of their mean size (0.67 eV without RPBE)", "signs": "agree"}, "mean_of_all_copies_eV": {"rev-vdW-DF2": 3.1, "r²SCAN+rVV10": 3.68, "optB88-vdW": 3.05, "RPBE": 4.44}, "in_rev-vdW-DF2": {"copies_by_their_bonds": {"Ti to 4 Si and 1 Ti": 2}, "bonds_to_the_slab_Å": {"Ti–Si": "2.58 to 2.78", "Ti–Ti": "2.79 to 2.80"}, "to_the_nearest_other_copy_Å": "3.76", "mean_bader_charge_e": 0.78, "work_function_eV": 4.2, "largest_move_of_a_slab_atom_Å": 0.23, "structure_Å": "Ti 7.79 8.81 0.85; C 7.14 7.95 2.95; C 6.76 9.32 2.92; C 7.94 10.11 2.82; C 9.05 9.23 2.81; C 8.56 7.90 2.90; Ti 1.85 8.75 0.86; C 2.64 9.73 2.85; C 3.11 8.39 2.83; C 1.99 7.52 2.89; C 0.82 8.32 2.95; C 1.22 9.69 2.93"}}, {"copies": 3, "per_nm²": 2.2, "each_further_copy_eV": {"rev-vdW-DF2": 3.34, "r²SCAN+rVV10": 3.93, "optB88-vdW": 3.27, "RPBE": 4.9, "range": "1.63 eV, 42% of their mean size (0.66 eV without RPBE)", "signs": "agree"}, "mean_of_all_copies_eV": {"rev-vdW-DF2": 3.18, "r²SCAN+rVV10": 3.77, "optB88-vdW": 3.12, "RPBE": 4.59}, "in_rev-vdW-DF2": {"copies_by_their_bonds": {"Ti to 4 Si and 1 Ti": 3}, "bonds_to_the_slab_Å": {"Ti–Si": "2.57 to 2.87", "Ti–Ti": "2.80 to 2.84"}, "to_the_nearest_other_copy_Å": "3.44 to 3.61", "mean_bader_charge_e": 0.75, "work_function_eV": 4.13, "largest_move_of_a_slab_atom_Å": 0.43, "structure_Å": "Ti 7.82 8.87 0.88; C 7.16 8.31 3.08; C 8.55 8.02 2.96; C 9.22 9.25 2.74; C 8.26 10.29 2.73; C 6.98 9.71 2.94; Ti 4.96 4.68 0.96; C 5.82 3.49 2.83; C 4.42 3.24 2.78; C 3.75 4.47 2.99; C 4.73 5.48 3.17; C 6.01 4.88 3.06; Ti 1.88 8.81 0.83; C 3.19 8.77 2.78; C 2.55 10.04 2.74; C 1.15 9.83 2.86; C 0.93 8.43 2.97; C 2.18 7.78 2.93"}}, {"copies": 4, "per_nm²": 2.9, "each_further_copy_eV": {"rev-vdW-DF2": 3.29, "r²SCAN+rVV10": 3.92, "optB88-vdW": 3.19, "RPBE": 5.09, "range": "1.90 eV, 49% of their mean size (0.73 eV without RPBE)", "signs": "agree"}, "mean_of_all_copies_eV": {"rev-vdW-DF2": 3.21, "r²SCAN+rVV10": 3.8, "optB88-vdW": 3.14, "RPBE": 4.72}, "in_rev-vdW-DF2": {"copies_by_their_bonds": {"Ti to 4 Si and 1 Ti": 4}, "bonds_to_the_slab_Å": {"Ti–Si": "2.55 to 2.91", "Ti–Ti": "2.80 to 2.81"}, "to_the_nearest_other_copy_Å": "3.52 to 3.58", "mean_bader_charge_e": 0.72, "work_function_eV": 4.15, "largest_move_of_a_slab_atom_Å": 0.4, "structure_Å": "Ti 1.90 8.95 0.88; C 1.85 8.20 3.12; C 0.95 9.29 3.04; C 1.69 10.46 2.72; C 3.06 10.09 2.61; C 3.16 8.70 2.84; Ti 10.87 4.77 0.92; C 11.23 3.40 2.85; C 9.87 3.81 2.84; C 9.84 5.22 2.97; C 11.18 5.69 3.06; C 12.04 4.56 2.98; Ti 7.85 8.95 0.88; C 7.68 10.47 2.72; C 9.03 10.06 2.61; C 9.09 8.67 2.85; C 7.77 8.21 3.12; C 6.90 9.32 3.03; Ti 4.93 4.78 0.92; C 5.34 3.42 2.85; C 3.97 3.78 2.84; C 3.88 5.19 2.97; C 5.21 5.70 3.06; C 6.11 4.61 2.98"}}, {"copies": 5, "per_nm²": 3.7, "each_further_copy_eV": {"rev-vdW-DF2": 6.15, "r²SCAN+rVV10": 6.39, "optB88-vdW": 6.17, "RPBE": 8.64, "range": "2.49 eV, 36% of their mean size (0.24 eV without RPBE)", "signs": "agree"}, "mean_of_all_copies_eV": {"rev-vdW-DF2": 3.8, "r²SCAN+rVV10": 4.32, "optB88-vdW": 3.75, "RPBE": 5.5}, "in_rev-vdW-DF2": {"copies_by_their_bonds": {"Ti to 4 Si and 1 Ti": 2, "Ti to 4 Si and 2 Ti": 2, "Ti to 3 Si and 2 Ti": 1}, "bonds_to_the_slab_Å": {"Ti–Si": "2.53 to 2.94", "Ti–Ti": "2.75 to 3.40"}, "to_the_nearest_other_copy_Å": "2.50 to 3.21", "contacts_of_bonding_length_between_copies": {"C–Ti": 1, "H–Ti": 1}, "mean_bader_charge_e": 0.68, "work_function_eV": 3.87, "moment_of_the_cell_μB": 0.28, "largest_move_of_a_slab_atom_Å": 0.44, "structure_Å": "Ti 1.86 8.90 0.89; C 2.17 10.39 2.64; C 3.09 9.31 2.87; C 2.31 8.16 3.17; C 0.95 8.53 3.16; C 0.86 9.90 2.83; Ti -0.83 4.71 0.97; C 0.64 3.93 2.70; C -0.62 3.35 2.98; C -1.54 4.39 3.27; C -0.85 5.62 3.16; C 0.50 5.34 2.80; Ti 5.11 4.86 0.79; C 6.19 4.46 2.83; C 6.14 5.85 2.65; C 4.79 6.25 2.67; C 3.99 5.09 2.87; C 4.85 3.97 2.95; Ti 8.05 8.88 0.84; C 8.15 10.11 2.94; C 9.45 10.02 2.40; C 9.80 8.65 2.36; C 8.71 7.90 2.88; C 7.68 8.81 3.23; Ti 7.25 0.22 1.52; C 9.21 0.91 2.55; C 8.69 -0.11 3.41; C 7.51 0.37 3.98; C 7.24 1.66 3.46; C 8.32 2.00 2.59"}}, {"copies": 6, "per_nm²": 4.4, "each_further_copy_eV": {"rev-vdW-DF2": 5.8, "r²SCAN+rVV10": 6.47, "optB88-vdW": 5.7, "RPBE": 7.82, "range": "2.12 eV, 33% of their mean size (0.77 eV without RPBE)", "signs": "agree"}, "mean_of_all_copies_eV": {"rev-vdW-DF2": 4.13, "r²SCAN+rVV10": 4.68, "optB88-vdW": 4.07, "RPBE": 5.89}, "in_rev-vdW-DF2": {"copies_by_their_bonds": {"Ti to 4 Si and 2 Ti": 4, "Ti to 4 Si and 1 Ti": 1, "Ti to 2 Si and 1 Ti": 1}, "bonds_to_the_slab_Å": {"Ti–Si": "2.52 to 3.11", "Ti–Ti": "2.72 to 3.40"}, "to_the_nearest_other_copy_Å": "2.43 to 3.07", "contacts_of_bonding_length_between_copies": {"Ti–Ti": 2, "C–Ti": 2, "H–Ti": 1}, "mean_bader_charge_e": 0.63, "work_function_eV": 3.67, "moment_of_the_cell_μB": 0.25, "largest_move_of_a_slab_atom_Å": 0.29, "structure_Å": "Ti 5.12 4.81 1.02; C 5.77 3.58 3.01; C 6.75 4.56 2.70; C 6.17 5.84 2.88; C 4.82 5.64 3.29; C 4.59 4.25 3.38; Ti 10.80 5.05 0.90; C 9.71 6.07 2.80; C 10.10 4.79 3.26; C 11.51 4.73 3.23; C 12.00 5.94 2.69; C 10.89 6.79 2.46; Ti 7.70 11.05 2.01; C 8.04 8.77 2.18; C 8.73 9.30 3.29; C 7.77 9.90 4.16; C 6.49 9.73 3.59; C 6.65 9.02 2.37; Ti 2.09 8.79 0.91; C 3.50 8.54 2.83; C 2.24 8.07 3.25; C 1.32 9.14 3.18; C 2.03 10.29 2.73; C 3.38 9.91 2.53; Ti 1.84 0.96 0.88; C 1.04 0.64 2.99; C 2.44 0.37 3.05; C 3.12 1.57 2.75; C 2.16 2.59 2.51; C 0.88 2.01 2.68; Ti 8.37 1.20 0.83; C 8.04 1.16 3.11; C 9.46 1.38 2.86; C 10.05 1.47 4.18; C 9.07 1.21 5.14; C 7.83 1.02 4.48"}}], "denser_layers": "With 7 copies PET-MAD's relaxations left no such layer: a copy rose out of contact with the slab (25 starts); one of the slab's atoms left its site (5 starts); a copy broke up (2 starts). DFT didn't try that count. So the last row is where the search ended, and a real layer may saturate before or after it.", "unevenness": "In rev-vdW-DF2 these counts lie above patches of a thinner and a denser layer: 5 (0.18 eV a cell). Either the copies gather into islands, or the cell or the search missed a lower arrangement.", "whether_the_methods_agree_on_further_copies": {"margin_eV": 0.05, "on_each_member's_sign": {"agree": 6, "disagree": 0}, "on_each_pair's_order": {"agree": 12, "disagree": 2, "too_close_to_tell": 1}}, "run_times": ["a search for a fragment's layers with the learned potential PET-MAD (160 atoms): 3,319 s on 16 vCPUs (AMD EPYC).", "anneals by molecular dynamics, and relaxations with a learned potential, and not DFT, 6 runs (83 to 138 atoms): 56 to 116 s each on one shared H100.", "relaxations with a learned potential, and not DFT, 6 runs (83 to 138 atoms): 1 to 2 s each on one shared H100.", "rev-vdW-DF2 relaxation of a slab in our DFT code, 24 runs (72 to 138 atoms): 25 to 991 s each on 16 vCPUs (AMD EPYC, Intel Xeon).", "rev-vdW-DF2 single point on a slab in our DFT code, with a search for lower electronic states, 6 runs (72 to 116 atoms): 14 to 430 s each on 16 vCPUs (AMD EPYC, Intel Xeon).", "r²SCAN+rVV10 single point on a slab in our DFT code, with a search for lower electronic states, 5 runs (72 to 116 atoms): 84 to 129 s each on 16 vCPUs (AMD EPYC).", "optB88-vdW single point on a slab in our DFT code, with a search for lower electronic states, 5 runs (72 to 116 atoms): 27 to 150 s each on 16 vCPUs (AMD EPYC, Intel Xeon).", "RPBE single point on a slab in our DFT code, with a search for lower electronic states, 5 runs (72 to 116 atoms): 19 to 41 s each on 16 vCPUs (AMD EPYC).", "rev-vdW-DF2 single point on a slab in our DFT code, with a search for lower electronic states, 2 runs (127 to 138 atoms): 454 to 1,562 s each on 32 vCPUs (Intel Xeon).", "r²SCAN+rVV10 single point on a slab in our DFT code, with a search for lower electronic states, 2 runs (127 to 138 atoms): 1,839 to 3,309 s each on 32 vCPUs (Intel Xeon).", "optB88-vdW single point on a slab in our DFT code, with a search for lower electronic states, 2 runs (127 to 138 atoms): 282 to 1,475 s each on 32 vCPUs (AMD EPYC, Intel Xeon).", "RPBE single point on a slab in our DFT code, with a search for lower electronic states, 2 runs (127 to 138 atoms): 627 to 1,363 s each on 32 vCPUs (Intel Xeon)."]}